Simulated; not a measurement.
{"formula": "Ag2S2O7", "space_group": "P-1", "property": "Bader charges", "method": {"name": "r²SCAN, with Bader's analysis of the density", "program": "our DFT code", "known_error": "In our tests on over 100 crystals, our DFT code's and VASP's mean charges of an element differed by 0.01 e in the median, and by about 0.3 e at most, in perchlorates, where our DFT code's match a calculation with all the electrons."}, "notes": ["Sites are numbered by element in the order of the structure's list, and are given only where an element's atoms differ by 0.05 e or more.", "A Bader charge is not an oxidation state: in a salt it's usually smaller, and in an alloy it also counts how the atoms share the space.", "Our own script averages the atoms' charges, and gives any maximum of the density on a bond between two like atoms of a non-metal or metalloid to those atoms.", "The remaining notes are on the crystal's structure and ground state.", "r²SCAN puts Cu's and Ag's filled d levels too high, so such a compound's gap is typically 0.8 to 1.5 eV too narrow, and can close."], "structure": {"cell": {"a": 6.781, "b": 6.818, "c": 6.925, "alpha": 87.11, "beta": 63.39, "gamma": 85.09}, "sites": [["Ag", "2i", 0.2022, 0.3804, 0.2889], ["Ag", "2i", 0.2048, 0.8698, 0.9329], ["S", "2i", 0.2895, 0.376, 0.777], ["S", "2i", 0.3012, 0.8765, 0.3793], ["O", "2i", 0.1432, 0.9024, 0.603], ["O", "2i", 0.1611, 0.4406, 0.6631], ["O", "2i", 0.1806, 0.2392, 0.9577], ["O", "2i", 0.2372, 0.7498, 0.2574], ["O", "2i", 0.3835, 0.5314, 0.8378], ["O", "2i", 0.3942, 0.0555, 0.2632], ["O", "2i", 0.4932, 0.2485, 0.5908]], "relaxed_in": "r²SCAN", "starting_structure": "a calculated one from the Materials Project"}, "values": {"mean_charges_e": {"Ag": 0.81, "S": 3.97, "O": -1.36}, "charges_of_unlike_sites_e": {"O1": -1.38, "O2": -1.38, "O3": -1.37, "O4": -1.37, "O5": -1.38, "O6": -1.38, "O7": -1.28}, "mean_basin_volumes_Å3": {"Ag": 18.5, "S": 3.8, "O": 14.0}}, "ground_state": {"method": "r²SCAN", "program": "our DFT code", "energy_above_hull_meV_per_atom": 0, "magnetic_order": "none"}, "run_times": {"this_property": ["Our DFT code, r²SCAN single point with Bader charges (22 atoms, 150 k-points): 14 s on 16 vCPUs (AMD EPYC)."]}}